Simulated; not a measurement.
{"formula": "HfSb2", "space_group": "P4/nmm", "property": "optical response and colour of a metal", "method": {"name": "r²SCAN", "program": "dft", "known_error": "In our tests on 21 metals, its reflectance near 633 nm missed the measured one by 4 percentage points in the median, but by 19 to 28 in copper, TiN and AuAl₂, and in an earlier test by 38 in VN."}, "notes": ["The spectrum is that of independent particles, without local fields or spin–orbit coupling. The free electrons' damping isn't calculated, but taken as 0.1 eV. The transitions between bands are smeared by 0.1 eV, and their lifetimes, which would smooth peaks and dips, are left out.", "A reflectance is a flat surface's at normal incidence, and the colour is that of its mirror reflection in daylight. They and ε are means over polarisations. The film is free-standing and has that mean ε, and the sunlight is AM1.5G. The sphere is far smaller than the wavelength, and a value for a range is a mean over photon energy. The dip is the lowest clear local minimum from 390 to 750 nm, and its place is only rough.", "The lowest plasmon is taken as the first energy at which ε₁ rises through zero with an ε₂ under 2, or under 5 if that zero is sharp. The strongest peak of energy loss can lie far higher. Over 8 eV ε₁ often grazes zero, so the plasmon can be many eV wide, and another zero could have counted. Its energy hasn't been tested against measurement.", "The remaining notes are on the crystal's structure and ground state.", "A real form can lie above another if it is made at high pressure or temperature. DFT can also misrank two forms, as r²SCAN puts rutile above anatase, and hcp Co above bcc."], "values": {"unscreened_plasma_energy_of_free_electrons_eV": 4.33, "least_unscreened_plasma_energy_over_polarisations_eV": 2.22, "polarisation_of_plasmon_and_onset": "across c", "lowest_plasmon_eV": 16.82, "interband_onset_eV": null, "reflectance_percent": {"450 nm": 51, "550 nm": 57, "633 nm": 57, "650 nm": 57}, "permittivity_at_633_nm": {"ε1": 9.2, "ε2": 30}, "dip_in_reflectance": {"wavelength_nm": 410, "reflectance_percent": 48}, "interband_ε2": {"0.5 eV": 20, "0.75 eV": 14, "1 eV": 14, "1.25 eV": 14, "1.5 eV": 20, "2 eV": 29, "3 eV": 18, "5 eV": 11}, "colour_CIELAB": {"L*": 80, "a*": -1, "b*": 5, "C*": 5}, "sunlight_absorbed_by_an_opaque_piece_percent": 46, "daylight_through_a_10_nm_film_percent": 17, "width_of_hyperbolic_range_eV": 0.07, "absorption_of_a_small_sphere_in_water_um2_per_um3": {"400 to 700 nm": 10, "700 to 1350 nm": 3.9}, "mean_interband_ε2_from_800_to_2500_nm": 16}, "structure": {"origin_choice": 2, "cell": {"a": 4.122, "c": 8.552}, "sites": [["Hf", "2c", 0.25, 0.25, 0.2654], ["Sb", "2a", 0.75, 0.25, 0], ["Sb", "2c", 0.25, 0.25, 0.6167]], "relaxed_in": "r²SCAN", "starting_structure": "a calculated one from the Materials Project"}, "ground_state": {"method": "r²SCAN", "program": "dft", "energy_above_hull_meV_per_atom": 69, "magnetic_order": "none"}, "notes_on_the_results": {"notes": ["The free electrons' plasma energy is 4.33 eV (5.1 across c and 2.2 along c). The plasmon is given for light polarised across c, where the crystal conducts best. That polarisation's ε₁ first rises through zero at 1.06 eV, but with an ε₂ of 17 that is too damped to count as a plasmon. The lowest zero that is sharp, or has little loss, is the plasmon at 16.82 eV.", "Up to 8 eV, the mean ε₂ of the transitions between bands has local peaks of 31 at 1.9 eV and 23 at 3.8 eV. For light polarised across c, the ε₂ of the transitions between bands is already over 1 at 0.3 eV, the lowest energy that is looked at, so no onset is given. A clear window, in which it stays under 1 just above the plasmon, is looked for only where the plasmon lies under 5 eV.", "At 633 nm, by axis, ε is 4.4 + 34i across c and 19 + 21i along c. Depending on the polarisation, it reflects 60% across c and 50% along c, a contrast of 10 points.", "The absorption of a small sphere of it in water has no strong, clear peak between 0.5 and 5 eV, but rises to 42 μm² per μm³ by 5 eV. The sphere's plasmon needs ε₁ near −3.5 and a small ε₂.", "From 0.68 eV to 0.75 eV the crystal is hyperbolic: ε₁ is negative for one polarisation and positive for another, and in both larger in size than ε₂. The loss matters least at 0.72 eV, where ε is −27 + 23i across c and 14 + 12i along c. Its lower end is set by the positive ε₁, and just beyond it ε is 13 + 13i along c. Its upper end is set by the negative ε₁, and just beyond it ε is −22 + 22i across c.", "The remaining notes are on the crystal's structure and ground state.", "The crystal lies 69 meV per atom above another structure of this formula, a measured one (COD 1540270) in space group Pnnm."]}, "run_times": {"this_property": ["r²SCAN single point with independent-particle optics (6 atoms, 432 k-points, 51 empty bands): 21 min on 4 vCPUs (AMD EPYC)."]}}